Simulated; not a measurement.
{"formula": "Li3Ce3USe8", "space_group": "R-3m", "property": "electric field gradients and quadrupole couplings", "method": {"name": "r²SCAN+rVV10", "program": "dft", "known_error": "In our tests on 74 crystals, none a known magnet or with a U, 83 quadrupole couplings lay typically 10% from the measured ones, but small ones can be far off, and in four salts with nearly degenerate d orbitals Fe's Mössbauer splittings were mostly 1.6 to 3 times too large."}, "notes": ["The gradients are for atoms at rest. Vzz is the tensor's principal value of largest size. A coupling is the size of eQVzz/h, for the isotope's tabulated quadrupole moment Q (Stone, IAEA, INDC(NDS)-0833, 2021). A site's number counts its element's sites in the structure's order.", "Spin–orbit coupling is left out, which can move the gradients at and beside Ce and U. In our tests it moved some heavy elements' by next to nothing, and Bi's in Bi₂Se₃ by over half.", "The remaining notes are on the crystal's structure and ground state.", "r²SCAN leaves the 4f electron of trivalent Ce at the Fermi level, which can make an insulator a metal. A partly filled 4f shell has several states in r²SCAN, and a calculation can end in one that is up to 0.1 eV per atom above the lowest.", "A partly filled 5f shell has several states in r²SCAN, and a calculation can end in one that is up to 0.1 eV per atom above the lowest, with another gap and another ranking of the magnetic orders.", "The ground state's moments on uranium are the spins alone, without the orbital moments that spin–orbit coupling brings. The real moments on uranium, and their order, may be quite different, or they may vanish.", "r²SCAN puts the filled 5f levels of uranium too high and the empty ones too low, so the real gap may be much wider than r²SCAN's.", "r²SCAN+rVV10 can choose the wrong magnetic order, or give one to a crystal that really has none."], "caution": "The crystal's structure or ground state is in some doubt; see the notes after the results.", "values": {"sites": {"Li": {"Vzz_1e21_V_per_m2": 0.025, "asymmetry": 0.25, "isotope": "7Li", "quadrupole_coupling_size_MHz": 0.024, "highest_NQR_line_MHz": 0.012}, "Ce": {"Vzz_1e21_V_per_m2": null}, "U": {"Vzz_1e21_V_per_m2": null}, "Se1": {"Vzz_1e21_V_per_m2": -0.78, "asymmetry": 0.18}, "Se2": {"Vzz_1e21_V_per_m2": -2.76, "asymmetry": 0.36}}}, "structure": {"cell": {"a": 8.492, "c": 19.056}, "sites": [["Li", "9d", 0.5, 0, 0.5], ["Ce", "9e", 0.5, 0, 0], ["U", "3a", 0, 0, 0], ["Se", "6c", 0, 0, 0.2467], ["Se", "18h", 0.1599, 0.8401, 0.0841]], "relaxed_in": "r²SCAN+rVV10", "starting_structure": "a calculated one from the Alexandria database"}, "ground_state": {"method": "r²SCAN+rVV10", "program": "dft", "energy_above_hull_meV_per_atom": 48, "magnetic_order": "ferromagnetic", "kind_of_order_is_decided_in_this_method": false}, "notes_on_the_results": {"notes": ["In 10²¹ V/m², Vzz comes out as +4.32 (asymmetry 0.14) at Ce and +6.54 (asymmetry 0.13) at U. That isn't given as a value, since the f shell may be partly filled, and this calculation can't be relied on for which of its orbitals are filled.", "The gradients are those of the magnetic state, whose order, uneven filling of the orbitals or slight distortion can give a site a gradient or an asymmetry that the structure's symmetry forbids. Where it makes a site's atoms differ, the largest is given. Vzz runs from −2.76 to −2.61 at Se2. An NQR line leaves out the hyperfine field of that order, which would split it.", "The remaining notes are on the crystal's structure and ground state.", "The magnetic order is undecided, since no other order was obtained on this structure.", "A distortion to a lower symmetry strains the crystal by up to 0.2%, which is averaged out in the structure that is given."]}, "run_times": {"this_property": ["r²SCAN+rVV10 single point with electric field gradients, 3 runs (15 atoms, 6×6×6 k-mesh, spin-polarised): 10 to 32 min each on 16 vCPUs (Intel Xeon), summing to 71 min."]}}